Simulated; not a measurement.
{"formula": "MoIrP", "space_group": "Pnma", "property": "electric field gradients and quadrupole couplings", "method": {"name": "r²SCAN", "program": "dft", "known_error": "These runs use's own PAW data, which differ from the ground state's."}, "notes": ["The gradients are for atoms at rest. Vzz is the tensor's principal value of largest size. A coupling is the size of eQVzz/h, for the isotope's tabulated quadrupole moment Q (Stone, IAEA, INDC(NDS)-0833, 2021).", "Spin–orbit coupling is left out, which can move the gradients at and beside Ir. In our tests it moved some heavy elements' by next to nothing, and Bi's in Bi₂Se₃ by over half."], "caution": "Some of these results are doubtful; see the notes after them.", "values": {"sites": {"Mo": {"Vzz_1e21_V_per_m2": -13.3, "asymmetry": 0.49, "isotope": "95Mo", "quadrupole_coupling_size_MHz": 7.07, "highest_NQR_line_MHz": 2.04}, "Ir": {"Vzz_1e21_V_per_m2": 7.4, "asymmetry": 0.7, "Vzz_axis": "along b", "isotope": "191Ir", "quadrupole_coupling_size_MHz": 146, "highest_NQR_line_MHz": 78.8}, "P": {"Vzz_1e21_V_per_m2": 4.69, "asymmetry": 0.93}}}, "structure": {"cell": {"a": 6.009, "b": 3.973, "c": 6.96}, "sites": [["Mo", "4c", 0.0356, 0.25, 0.1587], ["Ir", "4c", 0.1352, 0.25, 0.5755], ["P", "4c", 0.2502, 0.25, 0.8853]], "relaxed_in": "r²SCAN", "starting_structure": "a calculated one from the Alexandria database"}, "ground_state": {"method": "r²SCAN", "program": "dft", "energy_above_hull_meV_per_atom": 47, "magnetic_order": "none"}, "notes_on_the_results": {"notes": ["By Löwdin's projections in the DFT code, Ir's d orbitals hold 8.02 electrons, and dxy + dx²−y² − (dxz + dyz)/2 − dz² is −0.02, with z along the axis of Vzz. These counts move charge from anions to cations, so they compare only between sites with like neighbours, and to about 0.03 electron. A positive imbalance makes Vzz more positive, but uneven p orbitals, which aren't counted, often outweigh it.", "The gradient at Ir is less sure than the known error says.", "At Mo and P, a coarser mesh of k-points may change the gradient by up to a quarter, or by 0.04 × 10²¹ V/m² where it is small.", "Where the asymmetry is near 1, Vzz's sign and axis say little.", "The remaining notes are on the crystal's structure and ground state.", "The ground state's bands, in r²SCAN, touch or overlap only slightly, and that functional can close a real gap."]}, "run_times": {"this_property": ["r²SCAN single point with electric field gradients (12 atoms, 1,120 k-points): 2.3 min on 4 vCPUs (Intel Xeon).", "r²SCAN single point with electric field gradients on a coarser k-mesh as a check (12 atoms, 540 k-points): 28 s on 4 vCPUs (Intel Xeon).", "r²SCAN single point (12 atoms, 540 k-points): 40 s on 4 vCPUs (AMD EPYC).", "Together these used 14 vCPU-minutes."]}}